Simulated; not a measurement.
{"formula": "Y3Ag4AsS8", "space_group": "R-3m", "property": "refractive index and optical absorption", "method": {"name": "r²SCAN by independent particles, moved to HSE06's gap, without excitons, local fields, phonons or spin–orbit coupling", "program": "dft", "known_error": "In our tests on 54 crystals with direct gaps over 1.2 eV, it missed the refractive index measured below the gap by 3% on average, while Abbe numbers were about a quarter too high, and absorption near the edge was often only half the measured."}, "notes": ["The onsets share the error of HSE06's gap. In our tests on 80 compounds of Cu or Ag, HSE06 missed the measured gap by 0.35 eV on average, and was usually too narrow.", "Coordinates of k are in the reciprocal axes of the conventional cell.", "The remaining notes are on the crystal's structure and ground state.", "r²SCAN puts Cu's and Ag's filled d levels too high, so such a compound's gap is typically 0.6 to 1.1 eV too narrow, and can close."], "caution": "Some of these results are doubtful; see the notes after them.", "structure": {"cell": {"a": 7.889, "c": 18.601}, "sites": [["Ag", "3a", 0, 0, 0], ["Ag", "9e", 0.5, 0, 0], ["Y", "9d", 0.5, 0, 0.5], ["As", "3b", 0, 0, 0.5], ["S", "6c", 0, 0, 0.2464], ["S", "18h", 0.1607, 0.8393, 0.5789]], "relaxed_in": "r²SCAN", "starting_structure": "a calculated one from the Alexandria database"}, "values": {"refractive_index_at_long_wavelengths": 3.01, "electronic_permittivity": 9.06, "refractive_index_at_589_nm": 3.62, "refractive_index_at_589_nm_by_polarisation": {"across c": 3.76, "along c": 3.3}, "birefringence_at_long_wavelengths": 0.212, "birefringence_at_589_nm": 0.463, "abbe_number": null, "onset_of_direct_absorption_at_1_per_μm_eV": 1.63, "onset_above_band_gap_eV": 0.42, "onset_of_direct_absorption_at_10_per_μm_eV": 2.35, "direct_absorption_at_589_nm_per_μm": 4.5, "efficiency_of_an_ideal_solar_cell_0.5_μm_thick_by_direct_absorption_percent": 21.8}, "ground_state": {"method": "r²SCAN", "program": "dft", "energy_above_hull_meV_per_atom": 72, "magnetic_order": "none"}, "notes_on_the_results": {"notes": ["Every transition is moved up by 0.61 eV, which makes the least direct gap 1.43 eV, as in HSE06. The band gap in HSE06 is 1.21 eV, and without phonons nothing is absorbed between the two. The calculated cell is nearly 4 copies of a smaller one, whose bands it folds together, so the least direct gap here may be an indirect gap of that smaller cell.", "The transition across r²SCAN's least direct gap, at the zone-boundary point k = (0.5, 0, 0.5) in this cell's folded zone, is weak: its Kane energy 2|p|²/m is 0.30 eV, as a mean over polarisations (0.29 across c and 0.31 along c). The first transition at that point whose mean Kane energy is 1 eV or more lies 0.98 eV higher.", "The polarisations' onsets lie close together: their spread, from where one reaches 1 per μm to where all do, is 0.02 eV.", "Up to 8 eV, the mean ε₂, smoothed by 0.1 eV, has peaks of 11 at 3.3 eV and 10 at 6.7 eV.", "Light of 589 nm lies above the direct gap, so the index there is the real part of a complex one, which we haven't tested and which can change fast with the wavelength. The mean index rises by 0.4567 from 656 to 486 nm, for an Abbe number of 5.7, which doesn't count, since the crystal absorbs at or near those wavelengths.", "Sunlight (AM1.5G) offers 39.4 mA/cm² above the band gap of 1.21 eV, of which a film 500 nm thick on a mirror, with no reflection at its front, absorbs 26.2 by direct transitions. With only the radiative loss of a perfect absorber with that gap, a film's efficiency would be 21.8%."]}, "run_times": {"this_property": ["HSE06 single point, 2 runs (16 atoms, 4×4×4 k-mesh): 22 to 24 s each on 16 vCPUs (AMD EPYC).", "r²SCAN single point with independent-particle optics (16 atoms, 98 k-points, 165 bands, k·p interpolation between the k-points): 92 s on 4 vCPUs (AMD EPYC).", "r²SCAN single point with independent-particle optics (16 atoms, 98 k-points, 1 k-point for the optics, 38 empty bands): 25 s on 4 vCPUs (AMD EPYC).", "Together these used 20 vCPU-minutes."]}}